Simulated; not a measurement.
{"formula": "TaMnGa", "space_group": "Imma", "property": "magnetic ground state among collinear orders", "method": {"name": "r²SCAN", "program": "dft", "known_error": "On metals of V to Ni other than oxides and halides in our tests, it told rightly whether a magnet has a net moment or is an antiferromagnet in 82 of 96, made strong magnets' net moments 14% too large on average, and gave moments to 13 of 22 that have no magnetic order. Its competing phases and elements may have used any of our builds. Put on one zero, their energies agreed within 0.13 meV per atom in nine of ten, but about one magnetic run in fifty ended in another state."}, "notes": ["The moments are spins alone, and a site's is that within a sphere whose radius is about 0.4 of its atom's shortest bond.", "The values with spin–orbit coupling rest on a further run, with no atom moved and the spins started along c. All the others leave it out.", "Plain r²SCAN's moments in the antiferromagnetic metals that we tested were about right where the measured ones are large, but 1 to 2 μB too high where those are about 2 μB or less. Plain r²SCAN also gives moments, small or large, to many metals that have no magnetic order.", "r²SCAN's large moments on Mn made several metals' volumes over 5% too large in our tests."], "caution": "Some of these results are doubtful; see the notes after them.", "structure": {"cell": {"a": 4.925, "b": 5.103, "c": 7.098}, "sites": [["Ta", "4e", 0, 0.25, 0.6299], ["Mn", "4c", 0.25, 0.25, 0.25], ["Ga", "4a", 0, 0, 0]], "relaxed_in": "r²SCAN", "starting_structure": "a calculated one from the Alexandria database"}, "values": {"magnetic_order": "antiferromagnetic", "kind_of_order_is_decided_in_this_method": true, "net_moment_μB_per_formula_unit": 0.0, "site_moments_μB": {"Mn": [3.06, -3.06]}, "with_spin_orbit": {"sizes_of_spin_moments_μB": {"Mn": 3.05}}, "without_it_on_the_same_k_points": {"sizes_of_spin_moments_μB": {"Mn": 3.05}}, "list_of_orders": [{"order": "the ground state's order (spins opposed in all of the Mn–Mn pairs at 2.46 Å and none at 4.37 Å)", "energy_meV_per_magnetic_atom": -181}, {"order": "spins opposed in all of the Mn–Mn pairs at 2.46 Å and all at 4.37 Å", "energy_meV_per_magnetic_atom": -153}, {"order": "spins opposed in half of the Mn–Mn pairs at 2.46 Å and half at 4.37 Å", "energy_meV_per_magnetic_atom": -110}, {"order": "spins opposed in all of the Mn–Mn pairs at 2.46 Å and half at 4.37 Å", "energy_meV_per_magnetic_atom": -101}, {"order": "parallel spins", "energy_meV_per_magnetic_atom": 0}]}, "ground_state": {"method": "r²SCAN", "program": "dft", "energy_above_hull_meV_per_atom": 17}, "notes_on_the_results": {"notes": ["By their coarse meshes of k-points, the list's energies can be several meV off.", "Spins are opposed in all of the Mn–Mn pairs at 2.46 Å. The spins form alternating (100) layers, 2.5 Å apart.", "This is the lowest state found from 25 collinear starts. The list's distances and energies, per Mn, are from rougher runs with fewer k-points, on one structure close to the final one. With the two compared states relaxed and with the full k-points, this state lies 149 meV per Mn below parallel spins. The list leaves out further states, from −75 up."]}}